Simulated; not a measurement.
{"formula": "SrCaTe2", "space_group": "P4/mmm", "property": "electric field gradients and quadrupole couplings", "method": {"name": "r²SCAN+rVV10", "program": "dft", "known_error": "In our tests on 74 crystals, 83 quadrupole couplings of various elements lay typically 10% from the measured ones, and within 25% four times in five, though small ones can be far off."}, "notes": ["The gradients are for atoms at rest. Vzz is the tensor's principal value of largest size. A coupling is the size of eQVzz/h, for the isotope's tabulated quadrupole moment Q (Stone, IAEA, INDC(NDS)-0833, 2021). A site's number counts its element's sites in the structure's order.", "Spin–orbit coupling is left out, which can move the gradients at and beside Te. In our tests it moved some heavy elements' by next to nothing, and Bi's in Bi₂Se₃ by over half.", "The remaining notes are on the crystal's structure and ground state.", "The gap in r²SCAN+rVV10 is typically 20 to 30% too narrow, by our tests.", "With spin–orbit coupling a gap in r²SCAN+rVV10 is usually too narrow, so it needn't be nearer the real one than the gap without."], "caution": "The crystal's structure or ground state is in some doubt; see the notes after the results.", "values": {"sites": {"Sr": {"Vzz_1e21_V_per_m2": 0.06, "asymmetry": 0.0, "isotope": "87Sr", "quadrupole_coupling_size_MHz": 0.441, "highest_NQR_line_MHz": 0.073}, "Ca": {"Vzz_1e21_V_per_m2": -0.033, "asymmetry": 0.0, "Vzz_axis": "along c (towards a neighbouring Te)", "isotope": "43Ca", "quadrupole_coupling_size_MHz": 0.033, "highest_NQR_line_MHz": 0.007}, "Te1": {"Vzz_1e21_V_per_m2": -7.55, "asymmetry": 0.0}, "Te2": {"Vzz_1e21_V_per_m2": 7.5, "asymmetry": 0.0}}}, "structure": {"cell": {"a": 4.609, "c": 6.517}, "sites": [["Sr", "1a", 0, 0, 0], ["Ca", "1d", 0.5, 0.5, 0.5], ["Te", "1b", 0, 0, 0.5], ["Te", "1c", 0.5, 0.5, 0]], "relaxed_in": "r²SCAN+rVV10", "starting_structure": "a calculated one from the Alexandria database"}, "ground_state": {"method": "r²SCAN+rVV10", "program": "dft", "energy_above_hull_meV_per_atom": 22, "magnetic_order": "none"}, "notes_on_the_results": {"notes": ["The remaining notes are on the crystal's structure and ground state.", "Another structure of this formula, one from Alexandria in space group R-3m, lies 16 meV per atom below the crystal."]}, "run_times": {"this_property": ["r²SCAN+rVV10 single point with electric field gradients (4 atoms, 256 k-points): 6 s on 4 vCPUs (AMD EPYC)."]}}